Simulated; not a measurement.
{"formula": "Ba2Au3Zn5", "space_group": "Ibam", "property": "Mössbauer parameters", "of": {"nucleus": "197Au"}, "method": {"name": "r²SCAN", "program": "dft", "known_error": "Those of linear gold(I) were 11 to 38% too small, and those of square-planar gold(III) up to 1.9 mm/s off, most of all where the measured one is near zero."}, "notes": ["Spin–orbit coupling is left out, which can move the gradients at and beside Au. In our tests it moved some heavy elements' by next to nothing, and Bi's in Bi₂Se₃ by over half.", "The line was fitted to shifts from −1.47 to +2.45 mm/s, so one outside that range may be further off."], "structure": {"cell": {"a": 10.451, "b": 12.804, "c": 6.706}, "sites": [["Ba", "8j", 0.2369, 0.1248, 0], ["Au", "4a", 0, 0, 0.25], ["Au", "8j", 0.1367, 0.3816, 0], ["Zn", "4b", 0.5, 0, 0.25], ["Zn", "8g", 0, 0.2688, 0.25], ["Zn", "8j", 0.1089, 0.8645, 0]], "relaxed_in": "r²SCAN", "starting_structure": "a calculated one from the Alexandria database"}, "values": {"sites": {"Au1": {"isomer_shift_mm_per_s": null, "quadrupole_splitting_mm_per_s": 2.84, "Vzz_1e21_V_per_m2": 26.8, "asymmetry": 0.06, "Vzz_axis": "along a"}, "Au2": {"isomer_shift_mm_per_s": null, "quadrupole_splitting_mm_per_s": 1.74, "Vzz_1e21_V_per_m2": 16.3, "asymmetry": 0.22, "Vzz_axis": "along b"}}}, "ground_state": {"method": "r²SCAN", "program": "dft", "energy_above_hull_meV_per_atom": 31, "magnetic_order": "none"}, "notes_on_the_results": {"notes": ["The parameters are for atoms at rest. Velocities are for the γ ray of 77.3 keV. The splitting has the sign of eQVzz, for the ground level's tabulated quadrupole moment Q of +547 mb (Stone, IAEA, INDC(NDS)-0833, 2021). A site's number counts its element's sites in the structure's order.", "At Au1 the isomer shift comes out as +5.36 mm/s.", "At Au2 the isomer shift comes out as +5.24 mm/s.", "By Löwdin's projections in the DFT code, Au1's d orbitals hold 9.76 electrons, and dxy + dx²−y² − (dxz + dyz)/2 − dz² is 0.00, with z along the axis of Vzz; Au2's d orbitals hold 9.75 electrons, and dxy + dx²−y² − (dxz + dyz)/2 − dz² is 0.00, with z along the axis of Vzz. These counts move charge from anions to cations, so they compare only between sites with like neighbours, and to about 0.03 electron. A positive imbalance makes Vzz more positive, but uneven p orbitals, which aren't counted, often outweigh it.", "The isomer shift is against a source in Pt, from the density at the nucleus by a straight line that is fitted to the measured shifts of 12 sites. It misses those by nearly a fifth of their range, so the shift isn't given as a value."]}, "run_times": {"this_property": ["r²SCAN single point with electric field gradients (20 atoms, 500 k-points): 40 s on 16 vCPUs (Intel Xeon).", "r²SCAN single point with electric field gradients on a coarser k-mesh as a check (20 atoms, 256 k-points): 2.8 min on 4 vCPUs (Intel Xeon).", "r²SCAN single point (20 atoms, 256 k-points): 75 s on 16 vCPUs (Intel Xeon).", "Together these used 42 vCPU-minutes."]}}